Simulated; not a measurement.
{"formula": "Cs2CO3", "space_group": "Pnma", "property": "Seebeck coefficient against doping and temperature", "of": {"carriers": "holes"}, "method": {"name": "Boltzmann equation at a constant relaxation time, on HSE06's bands with spin–orbit coupling, as our own script fitted them to its levels and r²SCAN's", "program": "The DFT code and BoltzTraP2 26.3.1", "known_error": "In our only tests with gaps over 1 eV in r²SCAN, on three oxides and TiCoSb, whose gaps reach 2.2 eV, it fell short of all 14 measured coefficients, typically by a third. Our checks add no k-points between the lines that a note describes, so a value can occasionally be off by several times what they show, above all where many bands cross near an edge, as in a supercell."}, "notes": ["Each mass is that of one parabolic band with as many holes and the same conductivity or Seebeck coefficient.", "The values without an axis are for grains of all orientations side by side.", "While one sign of carrier conducts, the coefficient depends on how the relaxation time changes with energy, and not on its length. The second set of values has scattering in proportion to the density of states, which in doped crystals missed measurements by more, nearly always falling short, and sometimes had the wrong sign.", "Doping only moves the Fermi level in the static crystal's bands, which is crude at 10²¹ per cm³. Phonon drag and polarons are left out, and whether the crystal can be so doped or so heated isn't calculated.", "The remaining notes are on the crystal's structure and ground state.", "The gap in r²SCAN is typically 20 to 30% too narrow, by our tests."], "caution": "Some of these results are doubtful; see the notes after them.", "structure": {"cell": {"a": 8.045, "b": 6.225, "c": 10.48}, "sites": [["Cs", "4c", 0.0167, 0.25, 0.2172], ["Cs", "4c", 0.1707, 0.25, 0.5846], ["C", "4c", 0.269, 0.25, 0.9182], ["O", "4c", 0.3109, 0.25, 0.0377], ["O", "8d", 0.2496, 0.5698, 0.3586]], "relaxed_in": "r²SCAN", "starting_structure": "a calculated one from the Materials Cloud three-dimensional crystals database, as copied in the data set Massive Atomic Diversity"}, "values": {"net_doping_per_cm3": [1e+18, 1e+19, 1e+20, 1e+21], "seebeck_coefficient_microvolt_per_K": {"300 K": [777, 579, 380, 182], "600 K": [808, 610, 411, 209], "900 K": [817, 619, 420, 217]}, "seebeck_coefficient_with_scattering_by_density_of_states_microvolt_per_K": {"300 K": [742, 544, 346, 152], "600 K": [790, 592, 393, 192], "900 K": [806, 607, 408, 206]}, "seebeck_coefficient_by_axis_microvolt_per_K": {"a": {"300 K": [779, 580, 383, 191], "600 K": [820, 621, 422, 221], "900 K": [827, 628, 430, 227]}, "b": {"300 K": [780, 581, 383, 182], "600 K": [804, 605, 406, 203], "900 K": [812, 614, 415, 211]}, "c": {"300 K": [770, 572, 374, 180], "600 K": [815, 617, 418, 218], "900 K": [825, 627, 428, 225]}}, "conductivity_over_relaxation_time_1e18_per_ohm_m_s": {"300 K": [0.0017, 0.017, 0.17, 1.5], "600 K": [0.00096, 0.0096, 0.095, 0.88], "900 K": [0.00064, 0.0064, 0.064, 0.59]}, "conductivity_over_relaxation_time_by_axis_1e18_per_ohm_m_s": {"a": {"300 K": [0.00047, 0.0047, 0.047, 0.42], "600 K": [0.00028, 0.0028, 0.028, 0.26], "900 K": [0.0002, 0.002, 0.02, 0.19]}, "b": {"300 K": [0.0033, 0.033, 0.32, 3.0], "600 K": [0.0018, 0.018, 0.18, 1.7], "900 K": [0.0012, 0.012, 0.12, 1.1]}, "c": {"300 K": [0.0014, 0.013, 0.13, 1.2], "600 K": [0.00077, 0.0077, 0.076, 0.71], "900 K": [0.00053, 0.0053, 0.053, 0.5]}}, "fermi_level_below_the_valence_band_top_eV": {"300 K": [-0.18, -0.12, -0.06, 0.0], "600 K": [-0.42, -0.3, -0.18, -0.06], "900 K": [-0.66, -0.48, -0.3, -0.12]}, "conductivity_mass_in_electron_masses": {"300 K": [17, 17, 17, 18], "600 K": [29, 29, 30, 32], "900 K": [44, 44, 44, 48]}, "seebeck_mass_in_electron_masses": {"300 K": [9.0, 9.0, 8.9, 8.2], "600 K": [5.7, 5.7, 5.7, 5.2], "900 K": [4.1, 4.1, 4.1, 3.7]}, "highest_power_factor_over_relaxation_time_1e10_W_per_m_K2_s": {"300 K": 5.1, "600 K": 3.8, "900 K": 2.8}, "doping_at_that_power_factor_per_cm3": {"300 K": 9e+20, "600 K": 1e+21, "900 K": 1e+21}, "seebeck_coefficient_at_that_power_factor_microvolt_per_K": {"300 K": 189, "600 K": 209, "900 K": 217}, "gap_of_these_bands_eV": 4.78}, "ground_state": {"method": "r²SCAN", "program": "dft", "energy_above_hull_meV_per_atom": 0, "magnetic_order": "none"}, "notes_on_the_results": {"notes": ["The holes are so heavy that they may hop rather than move in bands, which the calculation assumes.", "The bands are r²SCAN's, corrected by a fit to HSE06's own levels at 35 k-points. Near the edges the fit misses a point that is left out of it by about 1 meV, on average.", "The bands have a gap of 4.78 eV, against a gap of 3.69 eV in r²SCAN with spin–orbit coupling.", "Within 0.3 eV of their top, the valence bands have maxima at Γ (one valley), at the zone-boundary point k = (0.5, 0, 0) (one valley, 0.02 eV lower), at Γ (one valley, 0.05 eV lower) and at the zone-boundary point k = (0.5, 0, 0.5) (one valley, 0.08 eV lower). Here k is in the reciprocal axes of the conventional cell. Valleys with a barrier of under 15 meV between them count as one. Where two bands cross, the interpolation can make the crossing look like a valley.", "The sums count the calculated bands' states within 1.2 eV of the band edges, with BoltzTraP2's limit on the Fermi function's argument (fd._FD_XMAX) set to 60. For the second set, our script finds the mean squared velocity at each energy in bins of 0.005 meV, on up to eight randomly shifted k-meshes.", "BoltzTraP2 interpolated the bands from 191 k-points that symmetry leaves distinct, and misses further points near the edges by about 1 meV. The crystal's lattice planes lie up to 10.5 Å apart, so each k-point near a band edge was put on a line of 12 across the zone, at right angles to those planes. As a check, the sums were repeated with lines of half as many, and with a Fourier series that is smoother from one line to the next, each time with other random shifts. That changes the given tables of Seebeck coefficients and conductivities by 3% or less, with a coefficient's size taken as at least 86 μV/K and at most 500.", "The highest power factor is sought among the dopings of 10¹⁷ to 10²¹ per cm³ that give the coefficient the carriers' own sign, and leave the Fermi level within 0.5 eV of the gap. At 600 and 900 K it is still rising at one of those limits."]}, "run_times": {"this_property": ["r²SCAN+SOC single point with band energies, 4 runs (24 atoms, 24 k-points): from 31 s (bands at 5 k-points) to 59 s (bands at 51 k-points) on 16 vCPUs (Intel Xeon), summing to 3.1 min.", "Gaussian-process model of a hybrid's correction to the bands, 3 runs: 1 to 2 s each on 4 vCPUs (AMD EPYC), summing to 4 s.", "HSE06+SOC single point with band energies, 3 runs (24 atoms, 8 k-points, light settings): from 3.2 min (bands at 9 k-points) to 4.5 min (bands at 12 k-points) on 32 vCPUs (Intel Xeon), summing to 11 min.", "r²SCAN+SOC single point with band energies, 2 runs (24 atoms, 24 k-points): 91 s (bands at 61 k-points) and 2.1 min (bands at 62 k-points) on 16 vCPUs (Intel Xeon).", "BoltzTraP2, band interpolation and Boltzmann transport, 3 runs (24 atoms, 8 bands): from 11 s (139 irreducible k-points) to 16 s (191 irreducible k-points) on 4 vCPUs (AMD EPYC), summing to 41 s.", "BoltzTraP2, band interpolation and search for valleys (24 atoms, 8 bands, 74 irreducible k-points): 3 s on 4 vCPUs (AMD EPYC).", "Together these used 7.7 vCPU-hours."]}}